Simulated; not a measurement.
{"property": "formation energy and charge levels of a defect in a 2D semiconductor or insulator", "host": "monolayer PtSe₂ (1T)", "formula": "PtSe2", "defect": "an adatom of Sb", "symbol": "Sb_ad", "series": ["Adatoms on monolayer PtSe₂, with what is put in changing", "Monolayers with Sb as an adatom, with the host changing"], "method": "Plane-wave PAW DFT in our DFT code, on a free-standing monolayer that repeats only in its plane, with no symmetry and no vibrations. r²SCAN+rVV10 made 118 rough relaxations in a cell of 36 sites at one k-point, from different sites, remade bonds, random moves and net spins, and from the lowest neutral shapes among 120 relaxations in the learned potential PET-MAD and in another. r²SCAN+rVV10 relaxed the lowest few at each charge in the main cell of 75 sites at Γ, and HSE06, which has no dispersion here, relaxed the lowest few of those, and each charge's shape at the next. r²SCAN+rVV10 also tried HSE06's lowest. rev-vdW-DF2 relaxed only r²SCAN+rVV10's lowest, or failing that HSE06's. Each of these three functionals has its own lattice, which is held. Forces were brought under 0.025 eV/Å. The charges from −2 to +2 were tried. The screened hybrid is a single point on HSE06's structure. It is r²SCAN with a share of exact exchange that follows the sheet's calculated screening, from 6% at short range to 100% at long range. Spin–orbit coupling is only in the values that name it, which are single points with any moment along the normal. Each listed charge's lowest state in the main cell was tested by our DFT code's search for lower electronic states. A charged cell is corrected to a lone defect by our own form of the dielectric-slab correction (after Komsa and others, Phys. Rev. X 4, 031044), with r²SCAN+rVV10's static polarisabilities and the far atoms' potentials.", "lab_check_and_known_error": "This kind missed its lab check for levels, sites and ionisation energies, and passed it for the type of doping. The levels were measured by tunnelling in Mo and W dichalcogenides on substrates, while these sheets are free, and are themselves uncertain by 0.1 to 0.35 eV. With spin–orbit shifts added, HSE06's one-electron levels missed 21 measured depths by 0.30 eV on average (14% of the gap, against a mark of 10%), mostly by being shallower, and ordered 87% of clearly different pairs rightly. Its charge transition levels missed 12 by 0.29 eV (15%), the screened hybrid's by 0.27 (14%), and both ordered only 55% rightly. HSE06 had the measured type of doping in 24 of 26 cases, and the site, shape or spin in 10 of 14, some of them measured on thicker crystals, and two hosts' ionisation energies missed by 3% on average. Before doubtful measurements were set aside those were 25 of 29, 10 of 15 and, for three hosts, 6%. No formation energy was checked against a measurement. In r²SCAN+rVV10, and mostly in Mo and W dichalcogenides, a cell about twice as large moved formation energies and levels by 0.02 eV on average (under 1% of the mean energy or gap), though a shallow carrier's can move by 0.2. In that functional VASP repeated 49 formation energies to 0.02 eV on average (0.7% of their mean size), and 99 levels to under 0.01 eV (0.3% of the gap). In 59 cases from across this kind, a search with three times the starts found an HSE06 state that was over 0.1 eV lower (4% of a typical gap) at 10 of 195 charges, by up to 0.85 eV, though at none in a Mo or W dichalcogenide.", "definitions": "A defect counts as named while its guests stay near their sites and no other atom leaves its own by most of a bond. Other defects of the same atoms, such as swaps, weren't searched in full. Charge transition levels are thermodynamic, between the lowest shapes and spins found at each charge, and include the weakly screened energy of charging a sheet in vacuum. Of the band gaps, only the screened hybrid's and G₀W₀'s have that energy too, so a level just beyond another method's edge (a negative depth) can be inside a free sheet's gap. The screened hybrid's depths can be a few tenths of an eV too large, as its gap is mostly wider than G₀W₀'s and lacks spin–orbit coupling. A substrate or a dielectric would narrow the gap, and make donors and acceptors shallower. A carrier spreads over the cell if its mean weight on the outer half of the atoms is over 60% of that on all. A charge that is only such a carrier isn't counted, and a method that doesn't hold a charge has no value for its levels. A defect that is positive at mid-gap acts as a donor, and one that is negative as an acceptor, while a neutral one may still be a deep trap. There two charges are given where a level lies within 0.1 eV, and a neutral defect's spread carrier counts as given up. The screening length is 2π times the in-plane polarisability. One-electron levels are Kohn–Sham eigenvalues above that method's valence band, aligned by the far atoms with no charge correction. They're among the ten bands on either side of the last filled one, less those that spread over the cell. Without spin or spin–orbit coupling each holds two electrons. HSE06's solid reservoirs have r²SCAN+rVV10's cells, which are scaled to its own minimum unless they hold layers, chains or molecules. In a limit that is rich in one of the host's elements, the monolayer sets the other's, and no further compound is considered. A method in which the monolayer is unstable against its elements has no such limits. Heights count from the bent sheet, and nearest atoms are in Å from the defect's middle, with z along the normal. Moments are Hirshfeld's. A small v is a vacancy.", "notes": ["HSE06 suits metals poorly, so its formation energies that rest on metallic Pt are less sure, though the levels don't rest on that. In HSE06, r²SCAN+rVV10 and rev-vdW-DF2 that metal has a cohesion of about 4.9, 6.1 and 5.9 eV an atom.", "In HSE06 the level to the charge +2 lies well inside the valence band, and isn't listed.", "At the charge -2, r²SCAN+rVV10 didn't hold a further electron at the defect."], "host_values": {"lattice_constants_Å": {"HSE06": [3.692], "r²SCAN+rVV10": [3.684], "rev-vdW-DF2": [3.719]}, "bonds_in_HSE06_Å": {"Pt–Se": [2.5]}, "band_gap_eV": {"HSE06": 1.98, "screened hybrid": 2.47, "r²SCAN+rVV10": 1.57, "rev-vdW-DF2": 1.3, "r²SCAN+rVV10 with spin–orbit coupling": 1.4, "G₀W₀ from r²SCAN, on HSE06's structure": 2.35}, "valence_band_from_the_vacuum_eV": {"HSE06": -6.13, "screened hybrid": -6.44, "r²SCAN+rVV10": -5.95, "rev-vdW-DF2": -5.86, "r²SCAN+rVV10 with spin–orbit coupling": -5.75}, "static_screening_length_in_r²SCAN+rVV10_Å": 45.9, "formation_energy_eV_per_formula_unit": {"HSE06": -1.55, "r²SCAN+rVV10": -1.06, "rev-vdW-DF2": -0.88}}, "formation_energy_when_neutral_eV": {"caution": "Some of these results are doubtful; see the notes after them.", "from solid Sb (R-3m)": {"HSE06": 1.57, "r²SCAN+rVV10": 1.56, "rev-vdW-DF2": 1.41}, "notes_on_the_results": {"caution": ["The defect overlaps its images, so this value depends on the cell's size. In r²SCAN+rVV10 it moves by +0.22 eV from Γ to the zone's boundary."]}}, "energy_released_as_the_free_neutral_atom_joins_the_sheet_eV": {"HSE06": 0.92, "r²SCAN+rVV10": 1.23, "rev-vdW-DF2": 1.51}, "charge_with_the_Fermi_level_at_mid_gap": {"HSE06": "0 or -1", "screened hybrid": "0 or -1", "r²SCAN+rVV10": "0 or -1", "rev-vdW-DF2": "0 or -1"}, "charges_stable_within_the_gap": {"HSE06": [1, 0, -1], "screened hybrid": [1, 0, -1]}, "charge_transition_levels": [{"transition": "(+1/0)", "from_the_vacuum_eV": {"HSE06": -5.69, "screened hybrid": -5.73, "r²SCAN+rVV10": -5.69, "rev-vdW-DF2": -5.64, "r²SCAN+rVV10 with spin–orbit coupling": -5.69}, "above_the_valence_band_eV": {"HSE06": 0.44, "screened hybrid": 0.71, "r²SCAN+rVV10": 0.26, "rev-vdW-DF2": 0.22, "r²SCAN+rVV10 with spin–orbit coupling": 0.06}, "below_the_conduction_band_eV": {"HSE06": 1.54, "screened hybrid": 1.76, "r²SCAN+rVV10": 1.31, "rev-vdW-DF2": 1.09, "r²SCAN+rVV10 with spin–orbit coupling": 1.34}}, {"transition": "(0/-1)", "from_the_vacuum_eV": {"HSE06": -5.16, "screened hybrid": -5.16, "r²SCAN+rVV10": -5.13, "rev-vdW-DF2": -5.17, "r²SCAN+rVV10 with spin–orbit coupling": -5.11}, "above_the_valence_band_eV": {"HSE06": 0.97, "screened hybrid": 1.28, "r²SCAN+rVV10": 0.82, "rev-vdW-DF2": 0.69, "r²SCAN+rVV10 with spin–orbit coupling": 0.64}, "below_the_conduction_band_eV": {"HSE06": 1.01, "screened hybrid": 1.19, "r²SCAN+rVV10": 0.75, "rev-vdW-DF2": 0.62, "r²SCAN+rVV10 with spin–orbit coupling": 0.76}}], "agreement_of_the_methods": "HSE06, r²SCAN+rVV10 and rev-vdW-DF2 agree on the sign of the formation energy from the elements, and span 0.16 eV, or 10% of the largest. HSE06, screened hybrid, r²SCAN+rVV10 and rev-vdW-DF2 agree on its charge at mid-gap, though a level lies close to there. From the vacuum, the 4 functionals' (+1/0) levels span 0.09 eV, or 5% of HSE06's gap. From the vacuum, the 4 functionals' (0/-1) levels span 0.04 eV, or 2% of HSE06's gap.", "states": [{"charge": 1, "method": "HSE06", "net_spin_μB": 0, "structure": "One Sb lies 1.17 Å beyond the sheet's outer plane of atoms, in a hollow, with 1 Pt at 2.58 Å and 3 Se at 2.60, 2.72 and 2.90 Å. Of the host's atoms, these have drawn apart: Pt–Se from 2.50 to 3.71 Å. The sheet bends by 0.2 Å across the cell.", "Bader_charges_e": ["Sb +0.91"], "one_electron_levels_in_the_gap_eV": {"HSE06": ["0.16: filled, 74% on Se, 20% on Pt, 6% on Sb", "1.17: empty, 50% on Se, 26% on Pt, 25% on Sb", "1.94: empty, 60% on Se, 37% on Pt"], "r²SCAN+rVV10 with spin–orbit coupling": ["0.06 (×2): filled", "0.64 (×2): empty", "1.31 (×4): empty"]}, "charge_correction_eV": 0.81, "nearest_atoms": ["Sb 0.00 0.00 2.64", "Pt -0.64 0.32 0.16", "Se 2.20 -1.23 1.98", "Se -0.39 2.49 1.63", "Se -2.49 -0.86 1.42"], "next_states_found": [{"higher_by_eV": {"HSE06": 0.27}, "net_spin_μB": 2, "structure": "One Sb lies 1.41 Å beyond the sheet's outer plane of atoms, with 3 Se at 2.55 and 2.93 (×2) Å and 1 Pt at 2.71 Å. Of the host's atoms, these have drawn apart: Pt–Se from 2.50 to 3.46 Å. The sheet bends by 0.2 Å across the cell."}]}, {"charge": 0, "method": "HSE06", "net_spin_μB": 1, "structure": "One Se lies 0.48 Å outwards and 0.94 Å sideways from a site of Se, with 2 Pt at 2.50 Å and 1 Sb at 2.54 Å. From it, that site's other neighbours are 1 Pt at 3.67 Å. One Sb lies 1.29 Å beyond the sheet's outer plane of atoms, bridging two atoms, with 3 Se at 2.54 and 3.04 (×2) Å and 1 Pt at 2.60 Å. The sheet bends by 0.2 Å across the cell.", "largest_moments_μB": ["Sb 0.58"], "Bader_charges_e": ["Se -0.28", "Sb +0.66"], "one_electron_levels_in_the_gap_eV": {"HSE06": ["0.24: up, filled, 71% on Se, 21% on Pt, 8% on Sb", "0.45: up, filled, 46% on Se, 38% on Sb, 17% on Pt", "0.27: down, filled, 71% on Se, 21% on Pt, 8% on Sb", "1.49: down, empty, 42% on Se, 35% on Sb, 23% on Pt"], "r²SCAN+rVV10 with spin–orbit coupling": ["0.15 (×2): filled", "0.28: filled", "0.90: empty"]}, "nearest_atoms": ["Se 1.04 -0.60 1.99", "Sb -1.04 0.60 2.79", "Pt 0.32 -2.31 0.31", "Pt 2.16 0.88 0.31", "Pt -1.80 1.04 0.34", "Se 0.20 1.87 -0.87", "Se -1.52 -1.10 -0.87", "Se -3.69 -0.10 1.49", "Se -1.76 3.25 1.49", "Se 2.21 -3.47 1.45", "Se 4.11 -0.18 1.45", "Se 2.09 -1.21 -1.06", "Se 2.11 3.08 1.53", "Se -1.61 -3.36 1.52"], "next_states_found": [{"higher_by_eV": {"HSE06": 0.07}, "net_spin_μB": 1, "structure": "One Se lies 1.24 Å outwards and 1.32 Å sideways from a site of Se, with 1 Sb at 2.45 Å and 1 Pt at 2.50 Å. From it, that site's other neighbours are 2 Pt at 3.98 Å. One Sb lies 0.73 Å outwards and 1.07 Å sideways from a site of Se, with 3 Se at 2.45 and 3.11 (×2) Å and 2 Pt at 2.69 Å. The sheet bends by 0.3 Å across the cell."}]}, {"charge": -1, "method": "HSE06", "net_spin_μB": 0, "structure": "One Se lies 1.24 Å outwards and 1.37 Å sideways from a site of Se, with 1 Sb at 2.47 Å and 1 Pt at 2.48 Å. From it, that site's other neighbours are 2 Pt at 4.01 Å. One Sb lies 0.63 Å outwards and 1.02 Å sideways from a site of Se, with 1 Se at 2.47 Å and 2 Pt at 2.63 Å. The sheet bends by 0.3 Å across the cell.", "Bader_charges_e": ["Se -0.46", "Sb +0.80"], "one_electron_levels_in_the_gap_eV": {"HSE06": ["0.07: filled, 85% on Se, 14% on Pt", "0.31: filled, 61% on Se, 22% on Pt, 17% on Sb", "0.40: filled, 71% on Se, 21% on Pt, 8% on Sb"], "r²SCAN+rVV10 with spin–orbit coupling": ["0.15 (×2): filled", "0.30 (×2): filled"]}, "charge_correction_eV": 0.76, "nearest_atoms": ["Se 0.00 -1.25 2.81", "Sb 0.00 1.13 2.15", "Pt 1.88 1.28 0.31", "Pt -1.88 1.28 0.31", "Pt 0.00 -2.24 0.53", "Se 1.70 -0.94 -0.77", "Se -1.70 -0.94 -0.77", "Se -1.97 -3.32 1.56", "Se 1.97 -3.32 1.56", "Se 0.00 2.21 -1.02", "Se 1.93 3.51 1.42", "Se -1.93 3.51 1.42", "Se -3.75 0.16 1.53", "Se 3.75 0.16 1.53"], "next_states_found": [{"higher_by_eV": {"HSE06": 0.71}, "net_spin_μB": 0, "structure": "One Se lies 0.46 Å outwards and 0.90 Å sideways from a site of Se, with 1 Sb at 2.50 Å and 2 Pt at 2.51 Å. From it, that site's other neighbours are 1 Pt at 3.62 Å. One Sb lies 1.32 Å beyond the sheet's outer plane of atoms, bridging two atoms, with 3 Se at 2.50 and 3.05 (×2) Å and 1 Pt at 2.64 Å. The sheet bends by 0.2 Å across the cell."}]}], "lowest_neutral_shapes_of_the_search": [{"method": "r²SCAN+rVV10, roughly, in the small cell", "above_the_lowest_eV": 0.0, "net_spin_μB": 1, "structure": "One Se lies 0.44 Å outwards and 0.92 Å sideways from a site of Se, with 2 Pt at 2.51 Å and 1 Sb at 2.54 Å. From it, that site's other neighbours are 1 Pt at 3.62 Å. One Sb lies 1.31 Å beyond the sheet's outer plane of atoms, bridging two atoms, with 3 Se at 2.54 and 3.01 (×2) Å and 1 Pt at 2.60 Å."}, {"method": "r²SCAN+rVV10, roughly, in the small cell", "above_the_lowest_eV": 0.04, "net_spin_μB": 1, "structure": "One Se lies 1.24 Å outwards and 1.33 Å sideways from a site of Se, with 1 Sb at 2.45 Å and 1 Pt at 2.51 Å. From it, that site's other neighbours are 2 Pt at 3.98 and 4.01 Å. One Sb lies 0.68 Å outwards and 1.05 Å sideways from a site of Se, with 3 Se at 2.45, 3.09 and 3.11 Å and 2 Pt at 2.66 and 2.69 Å. The sheet bends by 0.2 Å across the cell."}, {"method": "r²SCAN+rVV10, roughly, in the small cell", "above_the_lowest_eV": 0.41, "net_spin_μB": 3, "structure": "One Sb lies 2.12 Å beyond the sheet's outer plane of atoms, in line with a site of Se on the sheet's far side along the normal, with 3 Se at 2.91, 2.94 and 2.96 Å."}, {"method": "r²SCAN+rVV10, roughly, in the small cell", "above_the_lowest_eV": 0.49, "net_spin_μB": 1, "structure": "One Sb lies 2.42 Å beyond the sheet's outer plane of atoms, leaning from its nearest atom, with 1 Se at 2.51 Å."}], "run_times": ["r²SCAN+rVV10 single point in our DFT code (36 atoms): 16 s on 4 vCPUs (AMD EPYC).", "r²SCAN+rVV10 rough relaxations of the search, up to eight in turn, in our DFT code, 24 runs (37 atoms): 34 to 2,959 s each on 4 vCPUs (AMD EPYC, Intel Xeon).", "relaxations with a learned potential, and not DFT (37 atoms): 6 s on one shared H100.", "relaxations with the learned potential PET-MAD, and not DFT (37 atoms): 39 s on 16 vCPUs (Intel Xeon).", "r²SCAN+rVV10 single point in our DFT code, 6 runs (75 to 76 atoms): 33 to 135 s each on 16 vCPUs (AMD EPYC, Intel Xeon).", "r²SCAN+rVV10 relaxation in our DFT code, 14 runs (76 atoms): 69 to 425 s each on 16 vCPUs (AMD EPYC, Intel Xeon).", "HSE06 single point in our DFT code (75 atoms): 15 s on one H200.", "HSE06 relaxation in our DFT code, 2 runs (76 atoms): 359 to 848 s each on 16 vCPUs (Intel Xeon).", "HSE06 relaxation in our DFT code, 11 runs (76 atoms): 11 to 20 s each on one H200.", "HSE06 relaxation in our DFT code, 2 runs (76 atoms): 16 to 17 s each on one H100.", "HSE06 search for a lower electronic state in our DFT code (76 atoms): 426 s on 32 vCPUs (Intel Xeon).", "r²SCAN+rVV10 search for a lower electronic state in our DFT code, 5 runs (76 atoms): 187 to 491 s each on 16 vCPUs (AMD EPYC, Intel Xeon).", "screened hybrid single point in our DFT code (75 atoms): 23 s on one H200.", "screened hybrid single point with a search for a lower electronic state in our DFT code (76 atoms): 88 s on one H100.", "rev-vdW-DF2 single point in our DFT code (75 atoms): 21 s on 16 vCPUs (AMD EPYC).", "rev-vdW-DF2 relaxation with a search for a lower electronic state in our DFT code, 4 runs (76 atoms): 73 to 138 s each on 16 vCPUs (AMD EPYC, Intel Xeon).", "r²SCAN+rVV10 spin–orbit single point in our DFT code (75 atoms): 12 s on one H100.", "r²SCAN+rVV10 spin–orbit single point with a search for a lower electronic state in our DFT code (76 atoms): 37 s on one H100.", "HSE06 search for a lower electronic state in our DFT code, 3 runs (76 atoms): 31 to 42 s each on one H200.", "screened hybrid single point with a search for a lower electronic state in our DFT code, 3 runs (76 atoms): 39 to 86 s each on one H200.", "r²SCAN+rVV10 spin–orbit single point with a search for a lower electronic state in our DFT code, 3 runs (76 atoms): 18 to 26 s each on one H200.", "HSE06 search for a lower electronic state in our DFT code (76 atoms): 682 s on 16 vCPUs (AMD EPYC)."]}